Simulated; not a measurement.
{"formula": "NbO2", "space_group": "I4_1/a", "property": "the elastic constants, and the bulk, shear and Young's moduli, in a hybrid", "method": {"name": "small strains in a hybrid, starting from the crystal as relaxed in HSEsol", "program": "dft", "run_in": "HSEsol", "as_run": ["The DFT code strained the relaxed crystal in HSEsol. Its stresses are corrected for a coarse k-mesh by runs of r²SCAN."], "in_general": "The crystal is strained slightly along each independent direction, in the hybrid that relaxed it and its own magnetic order. Each cell's atoms are relaxed on a coarse k-mesh, and r²SCAN's change of stress on a fine one corrects for that, except in a magnetic or correlated insulator, or where a strain nearly closes r²SCAN's gap. The moduli are Hill's means at 0 K. The DFT code relaxes the crystal and each strained cell's atoms, and gives the stresses. Our own scripts combine them and fit the constants."}, "notes": ["The DFT code strained the relaxed crystal in HSEsol. Its stresses are corrected for a coarse k-mesh by runs of r²SCAN."], "values": {"bulk_modulus_in_GPa": 260, "shear_modulus_in_GPa": 101, "Young's_modulus_in_GPa": 269}, "structure": {"origin_choice": 2, "cell": {"a": 13.62, "c": 5.905}, "sites": [["Nb", "16f", 0.114, 0.1246, 0.4735], ["Nb", "16f", 0.1252, 0.385, 0.2209], ["O", "16f", 0.0129, 0.3743, -0.0072], ["O", "16f", 0.026, 0.3755, 0.502], ["O", "16f", 0.125, 0.0246, 0.7493], ["O", "16f", 0.1249, 0.013, 0.2557]], "relaxed_in": "HSEsol", "starting_structure": "a measured one from the Crystallography Open Database"}, "notes_on_the_results": {"notes": ["Elastic constants in GPa (atoms relaxed under strains of about 1%, x along a and y in the plane of a and b): C₁₁ = 460, C₁₂ = 106, C₁₃ = 194, C₃₃ = 436, C₄₄ = 95.0, C₆₆ = 59.5, C₁₆ = −0.1.", "A polycrystal, by Hill's mean: bulk modulus 260 GPa, shear modulus 101 GPa, Young's modulus 269 GPa, Poisson's ratio 0.33.", "Held at the hybrid's lattice and not its own, and with its atoms relaxed, r²SCAN gives a bulk modulus of 272 GPa and a shear modulus of 87.8 GPa."]}, "run_times": {"this_calculation": ["r²SCAN relaxation in a fixed cell for the elastic constants, 5 runs (48 atoms, 160 k-points): from 1.7 min (7 steps) to 8.2 min (9 steps) on 16 vCPUs, summing to 18 min.", "HSEsol relaxation in a fixed cell for the elastic constants, 4 runs (48 atoms, 3 k-points): from 4.5 min (6 steps) to 8.4 min (9 steps) on 16 vCPUs, summing to 22 min.", "r²SCAN single point for the elastic constants, 4 runs (48 atoms, 3 k-points): 8 to 11 s each on 4 vCPUs, summing to 40 s.", "r²SCAN single point for the elastic constants, 4 runs (48 atoms, 160 k-points): 29 to 54 s each on 16 vCPUs, summing to 2.8 min.", "Together these used 12 vCPU-hours."]}}